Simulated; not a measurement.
{"formula": "MgTi5Ga3", "space_group": "P6_3/mcm", "property": "magnetic ground state among collinear orders", "method": {"name": "r²SCAN", "program": "dft", "known_error": "On metals with no moment on V to Ni or in an f shell in our tests, it told rightly whether a magnet has a net moment or is an antiferromagnet in 4 of 7, gave moments to 7 of 18 that have no magnetic order, and made weak magnets' moments several times too large. Its competing phases and elements may have used any of our builds. Put on one zero, their energies agreed within 0.13 meV per atom in nine of ten, but about one magnetic run in fifty ended in another state."}, "notes": ["The moments are spins alone, and a site's is that within a sphere whose radius is about 0.4 of its atom's shortest bond.", "A label such as Ti1 counts that element's sites, in the structure's order."], "caution": "Some of these results are doubtful; see the notes after them.", "values": {"magnetic_order": "antiferromagnetic", "kind_of_order_is_decided_in_this_method": false, "net_moment_μB_per_formula_unit": 0.0, "site_moments_μB": {"Ti1": [0.3, -0.3]}, "list_of_orders": [{"order": "the ground state's order (spins opposed in all of the Ti1–Ti1 pairs at 4.53 Å)", "energy_meV_per_magnetic_atom": -1.0}, {"order": "parallel spins", "energy_meV_per_magnetic_atom": 0}, {"order": "spins opposed in 2/3 of the Ti1–Ti1 pairs at 4.53 Å", "energy_meV_per_magnetic_atom": 0.3}, {"order": "spins opposed in 1/3 of the Ti1–Ti1 pairs at 4.53 Å", "energy_meV_per_magnetic_atom": 0.5}]}, "structure": {"cell": {"a": 7.843, "c": 5.477}, "sites": [["Mg", "2b", 0, 0, 0], ["Ti", "4d", "1/3", "2/3", 0], ["Ti", "6g", 0.3285, 0, 0.25], ["Ga", "6g", 0.6561, 0, 0.25]], "relaxed_in": "r²SCAN", "starting_structure": "a calculated one from the Alexandria database"}, "ground_state": {"method": "r²SCAN", "program": "dft", "energy_above_hull_meV_per_atom": 46}, "notes_on_the_results": {"notes": ["By their coarse meshes of k-points, the list's energies can be several meV off.", "The magnetic order is undecided, since the lowest states are too close to rank with confidence. One of them has a net moment of 0.6 μB per formula unit, and the values are for another. Spins are parallel out to 2.74 Å, and opposed in all of the Ti1–Ti1 pairs at 4.53 Å and in all at 5.29 Å. The spins form alternating (100) layers, 2.3 to 4.5 Å apart. DFT often gives a metal weak moments that the real one lacks, so this one's may not be real.", "This is the lowest state found from 14 collinear starts. The list's distances and energies, per magnetic atom, are from rougher runs with fewer k-points, on the structure relaxed from parallel spins. With the two compared states relaxed and with the full k-points, this state lies 1.0 meV per magnetic atom below parallel spins. The list leaves out the state without moments, which lies at +5.6. The atoms that count as magnetic here are 2/5 of the Ti."]}}